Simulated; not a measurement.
{"formula": "LaRu4Sb12", "space_group": "Im-3", "property": "orbital make-up of the electronic states", "method": {"name": "r²SCAN, with Löwdin's projections of the states", "program": "our DFT code", "known_error": "In our tests on 61 crystals, our DFT code and VASP agreed within 0.05 eV on a centre and 1 point on a share nine times in ten, but another choice of orbitals often changes a share by 10 to 60% of itself, and typically moves a centre by 0.1 eV, or by 0.3 for an early metal's d and 0.7 for a metal's p."}, "notes": ["Our DFT code projects the states on free atoms' orbitals, made orthogonal by Löwdin's method, and our own script averages over energy, so counts and shares are approximate.", "A shell's centre is the mean energy of the middle 80% of its filled states, over all its element's atoms, and its marks are the means around their 10% and 90% points. Its count includes its share of the bonds, so a formally empty shell has one too.", "Energies are from the Fermi level, and states are counted down to −12 eV, or −17 for La 5d, Sb 5s and Sb 5p. A shell may have gaps between its marks, so its centre is a mean and needn't be a level. Weight in a distant band can pull a mark far out, and the centre too.", "Densities of states are of both spins, and are converged to about 5%, except beside narrow peaks and in dips. Those at the Fermi level are averaged over about 0.1 eV, so beside a steep edge they take in its tail.", "The rest of the states lies in shells that aren't named, such as most elements' outer s, or in no orbital, as between the atoms. Most metals' empty p shells aren't projected on, so their neighbours' counts and shares take in part of that weight.", "The d shell of La is wide enough to take in part of the neighbours' states, so its weight in the filled states and at the Fermi level can be too high.", "The f shell of La is empty in the free atom, so its count is mixed in from other states, and its weight in the filled states and at the Fermi level depends much on the projection.", "These states are calculated without spin–orbit coupling, which would split Sb 5p."], "structure": {"cell": {"a": 9.337}, "sites": [["La", "2a", 0, 0, 0], ["Ru", "8c", 0.25, 0.25, 0.25], ["Sb", "24g", 0, 0.1582, 0.3413]], "relaxed_in": "r²SCAN", "starting_structure": "a calculated one from the Materials Project"}, "values": {"filled_shells": {"La 5d": {"electrons_per_atom": 2.0, "centre_eV": -2.81, "lower_mark_eV": null, "upper_mark_eV": -0.6}, "La 4f": {"electrons_per_atom": 0.3, "centre_eV": -1.01, "lower_mark_eV": -4.0, "upper_mark_eV": -0.1}, "Ru 4d": {"electrons_per_atom": 7.6, "centre_eV": -1.86, "lower_mark_eV": -4.4, "upper_mark_eV": -0.5}, "Sb 5s": {"electrons_per_atom": 1.6, "centre_eV": -9.05, "lower_mark_eV": -11.1, "upper_mark_eV": -4.9}, "Sb 5p": {"electrons_per_atom": 3.2, "centre_eV": -2.77, "lower_mark_eV": -6.4, "upper_mark_eV": -0.5}}, "states_at_the_fermi_level_per_eV_per_atom": 0.49, "mean_states_per_eV_per_atom_in_ranges_from_the_fermi_level": {"−1.5 to 0 eV": 1.07, "−0.3 to 0 eV": 0.76, "0 to 0.3 eV": 0.19, "0 to 1.5 eV": 0.2}, "shares_at_the_fermi_level_percent": {"Sb 5p": 64, "Ru 4d": 25, "La 4f": 3, "La 5d": 2, "Sb 5s": 2, "the rest": 5}, "states_at_the_fermi_level_per_eV_per_atom_of_its_element": {"La 5d": 0.16, "La 4f": 0.21, "Ru 4d": 0.51, "Sb 5s": 0.011, "Sb 5p": 0.44}}, "ground_state": {"method": "r²SCAN", "program": "our DFT code", "energy_above_hull_meV_per_atom": 0, "magnetic_order": "none"}, "notes_on_the_results": {"notes": ["Part of La 5d lies far down, among the s bands, which pull its lower mark down to −8.8 eV, so that isn't given as a value.", "Within 1.5 eV of the Fermi level the density of states, per eV and atom and averaged over about 0.1 eV, is highest (1.41) at −1.15 eV. Unaveraged, it is under 0.002, as in a gap or a very light band, from about +0.63 to +1.13 eV.", "The remaining notes are on the crystal's structure and ground state.", "The ground state's Fermi level lies about 0.7 eV below a gap of about 0.4 eV, with 1 hole between them for every 17 atoms."]}, "run_times": {"this_property": ["Our DFT code, r²SCAN single point with density of states (17 atoms, 6×6×6 k-mesh, 10×10×10 k-mesh for the density of states): 26 s on 16 vCPUs (AMD EPYC)."]}}